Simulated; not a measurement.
{"formula": "SmPdAs", "space_group": "P6_3mc", "property": "plasma frequency and Fermi velocity", "method": {"name": "r²SCAN", "program": "Our DFT code and BoltzTraP2 26.3.1", "known_error": "In our tests on 28 metals, its plasma frequencies missed the measured ones by 13% in the median and were mostly too high, most of all in the magnets Fe and FeSn, at 1.7 and 2.6 times the measured."}, "notes": ["BoltzTraP2 interpolated the bands from 336 irreducible k-points. The sums over the Fermi surface are at 300 K, without spin–orbit coupling. The plasma frequency is Drude's, unscreened. All electrons are taken to have one mean free path λ, which isn't calculated. Correlations that make electrons heavier are left out.", "The remaining notes are on the crystal's structure and ground state.", "Sm is calculated as trivalent, with its 4f electrons held in the core, so their moment and levels are left out. Its PAW file is pslibrary's, regenerated with an added f projector that was set by agreement with VASP."], "values": {"plasma_frequency_eV": 1.59, "rms_fermi_velocity_1e5_m_per_s": 2.86, "resistivity_times_mean_free_path_1e-16_ohm_m2": 74.4, "lowest_plasma_frequency_eV": 1.1, "highest_plasma_frequency_eV": 1.78, "resistivity_times_mean_free_path_along_best_axis_1e-16_ohm_m2": 62.0, "resistivity_times_mean_free_path_along_worst_axis_1e-16_ohm_m2": 125}, "structure": {"cell": {"a": 4.331, "c": 7.679}, "sites": [["Sm", "2a", 0, 0, 0], ["Pd", "2b", "1/3", "2/3", 0.2371], ["As", "2b", "1/3", "2/3", 0.7628]], "relaxed_in": "r²SCAN", "starting_structure": "a calculated one from the Materials Project"}, "ground_state": {"method": "r²SCAN", "program": "our DFT code", "energy_above_hull_meV_per_atom": 0, "magnetic_order_without_4f_moments": "none"}, "notes_on_the_results": {"notes": ["The plasma frequency is 1.78 eV in the ab plane and 1.10 along c, with a root mean square of 1.59. On their own k-mesh, these sums have 0.24 states per eV and atom at the Fermi level.", "The resistivity times λ is 62.0 × 10⁻¹⁶ Ω m² in the ab plane and 125 along c, with a harmonic mean of 74.4."]}, "run_times": {"this_property": ["Our DFT code, r²SCAN single point with band energies, 2 runs (6 atoms, 405 k-points): 16 s (bands at 64 k-points) and 22 s (bands at 135 k-points) on 4 vCPUs (AMD EPYC).", "Our DFT code, r²SCAN single point with band energies, 3 runs (6 atoms, 405 k-points): from 13 s (bands at 336 k-points) to 17 s (bands at 320 k-points) on 16 vCPUs (AMD EPYC), summing to 44 s.", "BoltzTraP2, band interpolation and Boltzmann transport, 3 runs (6 atoms, 6 bands): from 5 s (64 irreducible k-points) to 10 s (336 irreducible k-points) on 4 vCPUs (AMD EPYC), summing to 20 s.", "Together these used 16 vCPU-minutes."]}}